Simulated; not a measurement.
{"formula": "MgCo2F6", "space_group": "R3", "property": "electronic permittivity and Born charges", "method": {"name": "HSE06 perturbation theory, with the ions held, on the structure from r²SCAN+U (U = 2.3 eV on Co)", "program": "dft", "known_error": "In our tests of HSE06 on 15 magnetic insulators, beside four in which it gave no value or didn't finish, the electronic permittivity was typically 6% from the measured one, and no crystal's mean error was much over 10%, except in two compounds of Eu, whose values were 20 and 51% too high."}, "notes": ["The remaining notes are on the crystal's structure and ground state.", "In our tests on five chlorides and bromides, the gap in r²SCAN with a U was up to 1.5 eV too narrow. We have tested no fluoride, whose gap may be several eV too narrow.", "r²SCAN+U can choose the wrong magnetic order, or give one to a crystal that really has none."], "caution": "Some of these results are doubtful; see the notes after them.", "values": {"electronic_permittivity": null, "refractive_index": null, "principal_refractive_indices": null, "birefringence": null, "reflectance_below_the_gap": null, "electronic_polarisability_Å3_per_formula_unit": null, "electronic_permittivity_tensor": null, "born_charges_e": null}, "structure": {"cell": {"a": 5.224, "c": 13.947}, "sites": [["Mg", "3a", 0, 0, 0], ["Co", "3a", 0, 0, 0.3029], ["Co", "3a", 0, 0, 0.5052], ["F", "9b", 0.0275, 0.3444, 0.5808], ["F", "9b", 0.0648, 0.7131, 0.0706]], "relaxed_in": "r²SCAN+U (U = 2.3 eV on Co)", "starting_structure": "a calculated one from the Alexandria database"}, "ground_state": {"method": "r²SCAN+U", "program": "dft", "energy_above_hull_meV_per_atom": 90, "magnetic_order": "antiferromagnetic"}, "notes_on_the_results": {"notes": ["No permittivity is given. In HSE06 this magnet came out with no gap, or almost none. Its states weren't searched in that functional, so that needn't be the lowest."]}, "run_times": {"this_property": ["HSE06 single point (18 atoms, 16 k-points, spin-polarised): 4.7 min on 16 vCPUs (Intel Xeon)."]}}